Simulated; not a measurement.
{"formula": "Ni2Si", "space_group": "Pnma", "property": "relaxed structure and ground state", "method": {"name": "r²SCAN-L", "program": "VASP 6.6.1", "in_general": "The crystal is relaxed with density functional theory in VASP, a plane-wave PAW code, using r²SCAN-L, a meta-GGA functional that takes the density's Laplacian in place of the orbitals' kinetic energy, with spin. DFT starts from a learned potential's guess (PET-MAD or PET-OMat) where that lies near the starting structure, and from the starting structure too where the guess goes far. A few collinear magnetic orders are tried wherever a moment survives, and the relaxation keeps the starting symmetry unless such an order lowers it. All this is at 0 K, for perfectly ordered crystals, without zero-point energy, spin–orbit coupling, a Hubbard U or long-range dispersion forces. VASP gives the energies, forces and stresses, and our own optimiser moves the atoms and the cell, with the stress corrected for the finite cutoff. With moments it converges badly in VASP at these settings. In our tests on 16 small magnets a tenth of its runs failed, and only four crystals had a result after four or more hours on 16 CPUs. Four elements that it doesn't take here converged in it to energies that seem too low by over 0.1 eV per atom, and a compound could do the same.", "caveats": ["In our tests this functional took one or more elements, which it isn't run on, to energies that seem too low by over 0.1 eV per atom. A compound could do the same."]}, "structure": {"cell": {"a": 5.013, "b": 3.709, "c": 7.031}, "sites": [["Ni", "4c", 0.0412, 0.25, 0.2028], ["Ni", "4c", 0.1688, 0.25, 0.5597], ["Si", "4c", 0.2149, 0.25, 0.8844]], "relaxed_in": "r²SCAN-L", "starting_structure": "a measured one from the Crystallography Open Database", "before_relaxation": {"space_group": "Pnma", "cell": {"a": 4.99, "b": 3.72, "c": 7.06}, "sites": [["Ni", "4c", 0.042, 0.25, 0.203], ["Ni", "4c", 0.175, 0.25, 0.563], ["Si", "4c", 0.237, 0.25, 0.886]]}}, "values": {"volume_Å3_per_atom": 10.89, "density_g_per_cm3": 7.39, "formation_energy_eV_per_atom": -0.446, "band_gap_eV": 0.0, "magnetic_order": "none"}, "measured": ["Measured at an unlisted temperature: a = 4.990 Å, b = 3.720 Å and c = 7.060 Å (Toman, Acta Crystallographica 5, 329, 1952; COD 2310985). The relaxed volume is 0.2% smaller. In the measured cell, the relaxed fractional coordinates put every atom within 0.12 Å of its measured place."], "notes_on_the_results": {"notes": ["Relaxed Ni₂Si: space group Pnma, 12 atoms in the primitive cell, 10.89 Å³ per atom, 7.39 g/cm³", "Neighbours: Ni1 has 5 Si (2 at 2.34, 1 at 2.40 and 2 at 2.56 Å) and 8 Ni at 2.56 to 2.71 Å. Ni2 has 5 Si (4 at 2.29 to 2.31 and 1 at 2.77 Å) and 8 Ni at 2.56 to 2.71 Å. Si has 10 Ni at 2.29 to 2.77 Å. The shortest Si–Si distance is 3.14 Å.", "Formation energy: −0.446 eV per atom, from ferromagnetic fcc Ni (space group Fm-3m) and Si (space group Fd-3m).", "Magnetism: no moments. No lower state came from starting with parallel spins.", "Band gap (r²SCAN-L): none, so it is a metal. The density of states at the Fermi level, averaged over about 0.1 eV, is 0.49 per eV per atom."]}, "run_times": {"this_calculation": ["VASP, r²SCAN-L single point, 2 runs (12 atoms, light settings): 3.0 min (36 k-points, spin-polarised) and 5.2 min (180 k-points) on 4 vCPUs (AMD EPYC).", "VASP, r²SCAN-L single point, 3 runs (12 atoms): from 3.4 min to 4.3 min (both of those: 180 k-points, spin-polarised, light settings) on 16 vCPUs (AMD EPYC), summing to 11 min.", "The learned potential PET-OMat, finite-difference Hessian to precondition DFT's relaxation, 2 runs (12 atoms): 7 to 11 s each on 4 vCPUs.", "VASP, r²SCAN-L relaxation, 2 runs (12 atoms): 7.2 min (360 k-points, 3 steps) and 7.6 min (144 k-points, 5 steps) on 16 vCPUs (AMD EPYC).", "VASP, r²SCAN-L single point with band energies (12 atoms, 336 k-points, bands at 180 k-points): 5.6 min on 16 vCPUs (Intel Xeon).", "Together these used 9.0 vCPU-hours."]}}